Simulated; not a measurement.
{"formula": "Li3Tl", "space_group": "Fm-3m", "property": "relaxed structure and formation energy", "method": {"name": "r²SCAN", "program": "our DFT code", "known_error": "On alloys and other crystals with few anions or none in our tests, it missed measured formation enthalpies by 0.05 eV per atom and volumes by 1.5% on average. Its competing phases and elements may have used one too. Put on one zero, their energies agreed within 0.13 meV per atom in nine of ten, but about one magnetic run in fifty ended in another state."}, "notes": ["A learned potential took the relaxation's first steps, and DFT finished it. No distortion of lower symmetry was looked for, except any that an order of spins or orbitals brings, so the crystal may be unstable against one.", "The values with spin–orbit coupling rest on a further run, with no atom moved. All the others leave it out. In our tests on six compounds, our DFT code and VASP differed by 0.01 eV per atom on average in the coupling's effect on the formation energy.", "The hull is built from a list of measured and predicted phases of these elements, in the same method. Most of those were relaxed by a learned potential and then loosely by DFT, which in a few left the potential's cell as it was.", "Without spin–orbit coupling, which lowers free atoms of Tl, Pb, Bi and Po, the cohesive energy is too high.", "The states at the Fermi level are averaged over about 0.1 eV.", "A label such as Li1 counts that element's sites, in the structure's order.", "The formation energy is relative to bcc Li and hcp Tl."], "structure": {"cell": {"a": 6.64}, "sites": [["Li", "4a", 0, 0, 0], ["Li", "8c", 0.25, 0.25, 0.25], ["Tl", "4b", 0.5, 0.5, 0.5]], "relaxed_in": "r²SCAN", "before_relaxation": {"source": "a measured one from the Crystallography Open Database", "space_group": "Fm-3m", "cell": {"a": 6.671}, "sites": [["Li", "4a", 0, 0, 0], ["Li", "8c", 0.25, 0.25, 0.25], ["Tl", "4b", 0.5, 0.5, 0.5]]}}, "values": {"formation_energy_eV_per_atom": -0.259, "energy_above_hull_meV_per_atom": 0, "cohesive_energy_eV_per_atom": 1.96, "band_gap_eV": 0.0, "states_at_fermi_level_per_eV_per_atom": 0.36, "unenhanced_sommerfeld_coefficient_mJ_per_K2_per_mol_of_atoms": 0.86, "density_g_per_cm3": 5.11, "volume_Å3_per_atom": 18.3, "magnetic_order": "none", "formation_energy_with_spin_orbit_eV_per_atom": -0.29, "band_gap_with_spin_orbit_eV": 0.0, "states_at_fermi_level_with_spin_orbit_per_eV_per_atom": 0.37, "dimensions_of_bonding": 3, "is_polar": false, "nearest_neighbours_Å": {"Li–Li": 2.88, "Li–Tl": 2.88}, "neighbours": {"Li1": "8 Li at 2.88 Å and 6 Tl at 3.32 Å", "Li2": "4 Tl at 2.88 Å and 10 Li (4 at 2.88 and 6 at 3.32 Å)", "Tl": "14 Li (8 at 2.88 and 6 at 3.32 Å)"}, "lowest_mixture_of_other_formulas": [{"formula": "Li8Tl3", "space_group": "R-3m", "share_of_atoms": 0.55, "formation_energy_eV_per_atom": -0.264, "structure_is_from": "OQMD"}, {"formula": "Li7Tl2", "space_group": "P-3m1", "share_of_atoms": 0.45, "formation_energy_eV_per_atom": -0.237, "structure_is_from": "Alexandria"}], "energy_above_that_mixture_meV_per_atom": -6}, "measured": ["Measured at an unlisted temperature: a = 6.671 Å (Zeitschrift für Naturforschung B 34, 653, 1979; COD 7221247). The relaxed volume is 1.4% smaller.", "Measured: volume 18.55 Å³/atom (diffraction)."], "notes_on_the_results": {"notes": ["Another structure of this formula, one built by analogy in space group I4/mmm, lies 9 meV per atom above the crystal.", "The relaxed crystal is itself among the listed phases, one from the Materials Project, and the Materials Project or the COD lists a sample in its space group.", "No moments survive from a start with parallel spins."]}, "run_times": {"relaxation_and_ground_state": ["Our DFT code, r²SCAN single point, 3 runs (4 atoms): from 4 s (432 k-points, light settings) to 7 s (5×5×5 k-mesh, spin-polarised) on 4 vCPUs (AMD EPYC), summing to 17 s.", "Our DFT code, r²SCAN relaxation, 2 runs (4 atoms, 4 steps): 5 s (8×8×8 k-mesh) and 6 s (14×14×14 k-mesh) on 4 vCPUs (AMD EPYC).", "Our DFT code, r²SCAN single point with band energies (4 atoms, 9×9×9 k-mesh, bands at 108 k-points): 6 s on 4 vCPUs (AMD EPYC).", "Our DFT code, r²SCAN single point with density of states (4 atoms, 12×12×12 k-mesh): 6 s on 4 vCPUs (AMD EPYC).", "Our DFT code, r²SCAN+SOC single point with density of states (4 atoms, 12×12×12 k-mesh): 5 s on 16 vCPUs (AMD EPYC).", "Together these used 4.0 vCPU-minutes."]}}